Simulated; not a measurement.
{"material": "amorphous Si₅₀B₄₄P₆ oxide", "nominal_atomic_percent": {"B": 15.66, "O": 64.41, "P": 2.14, "Si": 17.79}, "how_its_cells_were_made": "The learned potential PET-MAD-S 1.6 cooled 6 melts of about 101 atoms (starting temperature 4000 to 4500 K) at 110 to 120 K/ps, with its pressure corrected to DFT's, to 45% of their starting temperature, and then to 300 K in a few ps. VASP, in r²SCAN+rVV10 without spin, then relaxed each glass's atoms and volume at 0 K. Springs kept the hot anions from pairing. So fast a quench leaves more disorder than a real glass has, and the composition may really crystallise or unmix.", "caution": "Some of these results are doubtful; see the notes after them.", "cell": "Number 6 of 6. One cell's values scatter about the glass's.", "atoms_in_the_cell": {"B": 16, "O": 65, "P": 2, "Si": 18}, "structure": {"method": "A learned potential's quench, last relaxed in r²SCAN+rVV10 by our DFT code.", "cubic_cell_side_angstrom": 11.404, "positions_angstrom": {"B": [[5.91, 8.32, 2.37], [1.54, 7.83, 0.28], [7.49, 0.07, 5.64], [9.26, 10.83, 9.06], [2.72, 6.29, 6.52], [10.04, 9.03, 5.18], [4.52, 1.41, 2.21], [3.39, 6.53, 10.85], [2.75, 4.04, 6.19], [8.27, 1.06, 2.0], [4.37, 4.48, 0.12], [7.69, 0.96, 7.84], [1.77, 1.96, 6.44], [1.01, 3.39, 4.7], [0.45, 10.34, 8.95], [8.06, 6.95, 11.1]], "O": [[3.87, 2.11, 2.96], [4.08, 10.02, 10.78], [7.09, 8.85, 2.79], [5.95, 9.49, 9.09], [8.92, 2.0, 2.76], [2.34, 8.77, 0.87], [4.88, 4.87, 3.91], [7.6, 1.44, 0.86], [4.93, 2.98, 8.56], [0.01, 8.99, 5.27], [7.67, 5.84, 10.39], [9.12, 3.52, 5.02], [2.99, 1.77, 9.73], [0.75, 9.15, 8.33], [1.48, 11.06, 9.52], [10.65, 6.85, 8.12], [6.86, 10.53, 11.34], [9.64, 5.55, 3.47], [11.17, 5.32, 1.44], [7.29, 8.07, 11.0], [8.22, 11.17, 2.43], [8.6, 9.71, 9.48], [3.73, 5.24, 10.58], [5.2, 0.6, 1.44], [9.38, 9.46, 4.08], [2.06, 6.87, 10.84], [7.07, 10.51, 4.78], [2.86, 2.77, 6.65], [4.34, 7.44, 11.22], [1.66, 0.94, 7.35], [3.15, 6.51, 2.69], [2.93, 6.78, 5.26], [9.52, 5.98, 6.01], [1.99, 8.66, 3.81], [3.91, 11.22, 8.4], [6.75, 4.76, 8.16], [7.22, 0.0, 6.96], [10.61, 10.84, 8.99], [3.45, 8.73, 8.51], [0.84, 2.25, 5.46], [0.43, 4.55, 8.18], [4.62, 3.18, 11.26], [5.67, 1.15, 10.29], [8.29, 1.09, 5.18], [0.72, 6.38, 3.68], [0.21, 3.76, 3.64], [1.98, 7.01, 7.41], [9.18, 6.91, 0.46], [9.39, 8.58, 6.31], [1.98, 4.29, 5.07], [9.35, 4.79, 8.66], [6.81, 2.93, 3.91], [3.25, 5.09, 6.89], [5.66, 3.63, 6.11], [10.96, 5.7, 10.29], [5.75, 6.99, 2.61], [7.27, 5.35, 4.81], [4.76, 4.95, 1.32], [8.08, 7.0, 8.01], [2.25, 9.39, 6.19], [7.3, 2.25, 7.75], [8.59, 0.6, 8.79], [4.93, 9.08, 1.76], [0.21, 7.76, 0.52], [1.37, 11.03, 4.45]], "P": [[1.4, 9.65, 4.88], [10.81, 5.4, 8.77]], "Si": [[8.87, 5.12, 4.82], [4.63, 5.83, 2.64], [9.41, 7.17, 7.09], [3.93, 8.86, 0.51], [6.34, 0.61, 0.25], [2.5, 0.61, 8.71], [8.32, 2.37, 4.22], [2.17, 7.03, 3.87], [6.15, 3.37, 7.62], [7.94, 10.0, 3.51], [4.38, 9.88, 9.18], [7.16, 9.45, 10.19], [10.72, 6.41, 0.33], [11.18, 5.22, 3.06], [2.1, 8.6, 7.63], [7.92, 5.59, 8.82], [6.12, 4.19, 4.67], [4.52, 2.27, 9.93]]}}, "density": {"method": "The volume that VASP's r²SCAN+rVV10 gave after the learned potential's quench.", "known_error": "It was 4% from the measured density (root mean square) in 45 oxide glasses and dense films.", "g_per_cm3": 1.99}, "thermal_conductivity": {"method": "Calculated by the harmonic theory of Allen and Feldman, in r²SCAN+rVV10 without spin, by our plane-wave PAW DFT code. That relaxed the cell's atoms again at its volume, to 0.003 eV/Å, and found its force constants by perturbation theory, at 500 eV and Γ. They were interpolated to 4×4×4 wavevectors, with the long-ranged forces of the Born charges. A mode's diffusivity sums its couplings to the others by the heat flux, and we gave that sum's delta function a Gaussian's standard deviation of 1.7 meV, which is four spacings of the lower half of the modes. The modes have Bose–Einstein statistics, and the structure is frozen at every temperature. Anharmonicity, the long free paths of sound waves, any electrons' heat and a film's interfaces are left out.", "known_error": "It usually reads low, and it failed its check on films. For about 55 bulk oxide glasses at room temperature, it gave a median 0.8 of the measured value, and 0.65 to 1.1 for eight in ten. About a quarter of those were measured as diffusivities, which we multiplied by our own heat capacities. For 19 oxide and nitride films the median was 0.8 too, but that range was 0.5 to 1.6, and it predicted the changes between one laboratory's films no better than assuming none. In–Zn and In–Ga–Zn oxides read 0.45 to 0.75, and no oxide of Hf or Zr could be checked. Other temperatures are nearly unchecked, and the cold values can be much lower still, as Si₃N₄'s was at 100 K.", "at_300_k_w_per_m_k": 0.638, "along_x_y_and_z_at_300_k_w_per_m_k": [0.639, 0.603, 0.674], "by_temperature_w_per_m_k": {"100 K": 0.316, "150 K": 0.435, "200 K": 0.521, "250 K": 0.587, "300 K": 0.638, "400 K": 0.713, "500 K": 0.764, "600 K": 0.8}}, "dielectric_response": {"method": "Perturbation theory in r²SCAN+rVV10 by our DFT code, on a shifted 2×2×2 mesh, with the ions' part from the harmonic modes at Γ. One soft mode can dominate that part in a cell.", "known_error": "These weren't themselves checked against measurements. In 356 oxide cells both constants were a median 2% above those of a method in VASP, whose static constant erred by about 25% against measured oxides. That one was 1.6 to 1.8 times too high for five of nine films with much La or Zr, and only 0.4 to 0.6 of the four highest measured constants, those of Nb₂O₅, SrTa₂O₆, LaLuO₃ and a bismuth borate.", "electronic_dielectric_constant": 2.08, "static_dielectric_constant": 3.48, "mean_born_charges_e": {"B": 2.16, "O": -1.52, "P": 3.28, "Si": 3.21}}, "notes_on_the_results": {"caution": ["In this cell, as last relaxed in r²SCAN+rVV10 by our DFT code, boron has only two neighbours within 2 Å at 1 of 16 sites. The learned potential's fast quench often leaves such atoms, which a real glass needn't have. In r²SCAN+rVV10, cells with them typically have a harmonic mode at 1,800 to 2,100 cm⁻¹, which cells without them lack."]}, "run_times": ["r²SCAN+rVV10 relaxation, perturbation theory with a field and Allen–Feldman sums in our DFT code (101 atoms): 409 s on 16 vCPUs (AMD EPYC)."]}